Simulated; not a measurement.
{"formula": "BaTeO4", "space_group": "P2_1/c", "property": "large polarons", "method": {"name": "r²SCAN, by Fröhlich's model and Feynman's solution of it, from the band masses, the Born charges and the vibrations at Γ", "program": "dft", "known_error": "In our tests on six simple semiconductors and halides, the electrons' coupling lay within 20% of the value that follows from measurements in five (listed by Devreese, arXiv:cond-mat/0004497) and was half of it in CuCl (whose measured phonon we took from memory), and holes, edges of d or f bands and compounds of Pb, Bi or Po weren't tested."}, "notes": ["Spin–orbit coupling is left out. Where an edge is made of the levels of Te, other than s levels, it can change that carrier's mass severalfold, and the other values change with the mass.", "Masses are in electron masses, at the polar phonons' energy from each band edge, and α is the Fröhlich coupling. The model leaves out short-range forces, which can trap a carrier whatever its α.", "The remaining notes are on the crystal's structure and ground state.", "The gap in r²SCAN is typically 20 to 30% too narrow, by our tests."], "caution": "Some of these results are doubtful; see the notes after them.", "values": {"electron_frohlich_coupling": 3.02, "electron_polaron_binding_meV": 140, "electron_polaron_mass_m_e": 1.1, "hole_frohlich_coupling": 5.93, "hole_polaron_binding_meV": null, "hole_polaron_mass_m_e": null, "mean_longitudinal_polar_phonon_meV": 44}, "structure": {"cell": {"a": 5.957, "b": 5.045, "c": 14.485, "beta": 110.81}, "sites": [["Ba", "4e", 0.1523, 0.1885, 0.1619], ["Te", "4e", 0.4163, 0.2492, 0.4329], ["O", "4e", 0.1089, 0.1438, 0.3529], ["O", "4e", 0.286, 0.5687, 0.4744], ["O", "4e", 0.3912, 0.0746, 0.5537], ["O", "4e", 0.4911, 0.1303, 0.827]], "relaxed_in": "r²SCAN", "starting_structure": "a measured one from the Crystallography Open Database"}, "ground_state": {"method": "r²SCAN", "program": "dft", "energy_above_hull_meV_per_atom": 0, "magnetic_order": "none"}, "notes_on_the_results": {"notes": ["ε∞ is 3.19 and ε₀ is 10.0, and 1/ε∞ − 1/ε₀, as a mean over directions, is 0.212. The longitudinal polar modes that screen most lie between 17 and 94 meV. One mean stands for them only roughly.", "Electrons, at Γ: the conductivity mass is 0.58, and α uses ⟨√m⟩² = 0.58. Summed over the polar modes, α is 3.02, and with a mean phonon of 44 meV the length √(ħ/2mω) is 12.1 Å. The polaron is bound by 140 meV, and its mass is 1.1.", "Holes, at Γ: the conductivity mass is 2.1, and α uses ⟨√m⟩² = 2.2. Summed over the polar modes, α is 5.93, and with a mean phonon of 44 meV the length √(ħ/2mω) is 6.2 Å. The polaron is bound by 294 meV, and its mass is 17. The polaron's binding and mass count as no value, since so strongly coupled a carrier may well trap itself and hop, which a large polaron's model doesn't describe."]}, "run_times": {"this_property": ["r²SCAN DFPT Γ-point phonons, permittivity and Born charges with their ground state (24 atoms, 24 k-points, further k-points of its own for the field's response): 69 s on 16 vCPUs (AMD EPYC).", "r²SCAN single point with band energies (24 atoms, 24 k-points, bands at 105 k-points): 26 s on 16 vCPUs (AMD EPYC).", "Together these used 25 vCPU-minutes."]}}